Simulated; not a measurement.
{"formula": "InSbTe3", "space_group": "Pnma", "property": "vacancy", "of": {"defect": "Te vacancy", "charge": 0}, "method": {"name": "r²SCAN+rVV10 supercell, relaxed in a fixed cell", "program": "dft", "known_error": "In 25 pure metals the vacancy's energy was 0.3 eV from the measured one on average and up to 1.1 eV off, and five vacancies other than O's in compounds with a gap were 0.2 to 1.1 eV too low; no alloy or metallic compound was checked, and of magnetic compounds only two oxides, whose O vacancies were 0.3 and 0.9 eV too high."}, "notes": ["Only the neutral defect was calculated, though in a crystal with a gap a charged one may cost less.", "An element's sites are numbered in the order in which the structure lists them.", "The values leave out spin–orbit coupling.", "The remaining notes are on the crystal's structure and ground state.", "Without spin–orbit coupling, a narrow gap in r²SCAN+rVV10 of a compound of Sb, Te, Hg or Tl can be too wide as well as too narrow."], "structure": {"cell": {"a": 10.872, "b": 4.399, "c": 14.585}, "sites": [["In", "4c", 0.1014, 0.25, 0.0734], ["Sb", "4c", 0.0293, 0.25, 0.6233], ["Te", "4c", 0.0568, 0.25, 0.8817], ["Te", "4c", 0.1469, 0.25, 0.4532], ["Te", "4c", 0.2929, 0.25, 0.1949]], "relaxed_in": "r²SCAN+rVV10", "starting_structure": "a guess, made by putting other elements into another crystal's structure, and relaxing or resizing it with learned potentials"}, "values": {"formation_energy_with_its_atom_put_in_its_element_eV": null, "element_as": null, "change_of_net_moment_muB": null}, "ground_state": {"method": "r²SCAN+rVV10", "program": "dft", "energy_above_hull_meV_per_atom": 36, "magnetic_order": "none"}, "notes_on_the_results": {"notes": ["Its energy isn't settled. Of the 43 atoms over 5.1 Å away, it moves 17 by more than the 0.5 Å that is allowed. The largest such move is Te's 1.66 Å, so the supercell may be too small for it, or the crystal unstable. The crystal itself has a lower form, into which the defect lets it relax. With the atom put back, the supercell of 60 atoms relaxes to 6 meV per atom under the crystal, or 0.38 eV in all. There Te has moved furthest, by 0.99 Å, and to within 0.1 Å the space group is Pmn2_1. In a supercell of 60 atoms that repeats every 10.9 Å, the calculation gave 1.14 eV for the vacancy on Te2, against trigonal Te (space group P3_121). The vacancy is set against the supercell relaxed without it, which lies 0.38 eV under the undistorted crystal. A lone vacancy's energy in this crystal may be very different, so nothing here counts as a value. A learned potential (PET-OMat) gave DFT its first guess."]}, "run_times": {"this_property": ["The learned potential PET-OMat, relaxations of a supercell with a vacancy (59 atoms, 3 defect positions): 59 s on 16 vCPUs (Intel Xeon).", "r²SCAN+rVV10 relaxation in a fixed cell, 9 runs (8 k-points): from 2.1 min (59 atoms, 11 steps) to 5.7 min (59 atoms, 12 steps) on 16 vCPUs (Intel Xeon), summing to 33 min.", "r²SCAN+rVV10 single point, 25 runs: from 19 s (59 atoms, 8 k-points) to 2.9 min (59 atoms, 8 k-points, spin-polarised) on 16 vCPUs, summing to 38 min.", "r²SCAN+rVV10 single point (20 atoms, 24 k-points): 21 s on 4 vCPUs (Intel Xeon).", "Together these used 19 vCPU-hours.", "Its runs, timed or not, include those on the perfect crystal, but not any shared ones behind its element's energy."]}}